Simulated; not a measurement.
{"formula": "TiW2Se2S4", "space_group": "P3m1", "property": "Bader charges", "method": {"name": "r²SCAN+rVV10, with Bader's analysis of the density", "program": "our DFT code", "known_error": "In our tests on over 100 crystals, our DFT code's and VASP's mean charges of an element differed by 0.01 e in the median, and by about 0.3 e at most, in perchlorates, where our DFT code's match a calculation with all the electrons."}, "notes": ["A Bader charge is not an oxidation state: in a salt it's usually smaller, and in an alloy it also counts how the atoms share the space.", "Our own script averages the atoms' charges, and gives any maximum of the density on a bond between two like atoms of a non-metal or metalloid to those atoms.", "Electrons between the atoms, as in an electride, count as an atom's unless the density has a maximum there.", "The values leave out spin–orbit coupling."], "caution": "The crystal's structure or ground state is in some doubt; see the notes after the results.", "structure": {"cell": {"a": 3.255, "c": 19.455}, "sites": [["Ti", "1a", 0, 0, 0], ["W", "1a", 0, 0, 0.3545], ["W", "1b", "1/3", "2/3", 0.6717], ["Se", "1b", "1/3", "2/3", 0.0853], ["Se", "1b", "1/3", "2/3", 0.9146], ["S", "1a", 0, 0, 0.5929], ["S", "1a", 0, 0, 0.7506], ["S", "1b", "1/3", "2/3", 0.2756], ["S", "1b", "1/3", "2/3", 0.4334]], "relaxed_in": "r²SCAN+rVV10", "starting_structure": "a calculated one from the Alexandria database"}, "values": {"mean_charges_e": {"Ti": 1.58, "W": 1.49, "Se": -0.79, "S": -0.74}, "mean_basin_volumes_Å3": {"Ti": 9.3, "W": 13.2, "Se": 26.8, "S": 22.3}}, "ground_state": {"method": "r²SCAN+rVV10", "program": "our DFT code", "energy_above_hull_meV_per_atom": 108, "magnetic_order": "none"}, "notes_on_the_results": {"notes": ["The remaining notes are on the crystal's structure and ground state.", "The ground state's bands, in r²SCAN+rVV10, touch or overlap only slightly, and that functional can close a real gap."]}, "run_times": {"this_property": ["Our DFT code, r²SCAN+rVV10 single point with Bader charges (9 atoms, 450 k-points): 41 s on 4 vCPUs (AMD EPYC)."]}}